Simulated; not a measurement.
{"formula": "Ca2Pt4Zn3Al", "space_group": "P-4m2", "property": "plasma frequency and Fermi velocity", "method": {"name": "r²SCAN", "program": "The DFT code and BoltzTraP2 26.3.1", "known_error": "In our tests on 28 metals, its plasma frequencies missed the measured ones by 13% in the median and were mostly too high, most of all in the magnets Fe and FeSn, at 1.7 and 2.6 times the measured."}, "notes": ["BoltzTraP2 interpolated the bands from 276 irreducible k-points. The sums over the Fermi surface are at 300 K, without spin–orbit coupling. The plasma frequency is Drude's, unscreened. All electrons are taken to have one mean free path λ, which isn't calculated. Correlations that make electrons heavier are left out."], "structure": {"cell": {"a": 4.158, "c": 10.65}, "sites": [["Ca", "2g", 0, 0.5, 0.2377], ["Pt", "1a", 0, 0, 0], ["Pt", "1b", 0.5, 0.5, 0], ["Pt", "2g", 0, 0.5, 0.633], ["Zn", "1c", 0.5, 0.5, 0.5], ["Zn", "2g", 0, 0.5, 0.8659], ["Al", "1d", 0, 0, 0.5]], "relaxed_in": "r²SCAN", "starting_structure": "a calculated one from the Alexandria database"}, "values": {"plasma_frequency_eV": 4.5, "rms_fermi_velocity_1e5_m_per_s": 6.58, "resistivity_times_mean_free_path_1e-16_ohm_m2": 17.0, "lowest_plasma_frequency_eV": 4.07, "highest_plasma_frequency_eV": 4.71, "resistivity_times_mean_free_path_along_best_axis_1e-16_ohm_m2": 15.4, "resistivity_times_mean_free_path_along_worst_axis_1e-16_ohm_m2": 21.4}, "ground_state": {"method": "r²SCAN", "program": "dft", "energy_above_hull_meV_per_atom": 45, "magnetic_order": "none"}, "notes_on_the_results": {"notes": ["The plasma frequency is 4.71 eV in the ab plane and 4.07 along c, with a root mean square of 4.50. On their own k-mesh, these sums have 0.33 states per eV and atom at the Fermi level.", "The resistivity times λ is 15.4 × 10⁻¹⁶ Ω m² in the ab plane and 21.4 along c, with a harmonic mean of 17.0."]}, "run_times": {"this_property": ["r²SCAN single point with band energies (10 atoms, 256 k-points, bands at 50 k-points): 30 s on 4 vCPUs (AMD EPYC).", "r²SCAN single point with band energies, 4 runs (10 atoms, 256 k-points): from 19 s (bands at 126 k-points) to 45 s (bands at 320 k-points) on 16 vCPUs (AMD EPYC), summing to 1.8 min.", "BoltzTraP2, band interpolation and Boltzmann transport, 3 runs (10 atoms): from 6 s (9 bands, 126 irreducible k-points) to 7 s (8 bands, 50 irreducible k-points) on 4 vCPUs (AMD EPYC), summing to 19 s.", "Together these used 33 vCPU-minutes."]}}